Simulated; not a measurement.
{"formula": "AgIO3", "space_group": "Pbca", "property": "electric field gradients and quadrupole couplings", "method": {"name": "r²SCAN+rVV10", "program": "dft", "known_error": "In our tests on 74 crystals, 83 quadrupole couplings of various elements lay typically 10% from the measured ones, and within 25% four times in five, though small ones can be far off."}, "notes": ["The gradients are for atoms at rest. Vzz is the tensor's principal value of largest size. A coupling is the size of eQVzz/h, for the isotope's tabulated quadrupole moment Q (Stone, IAEA, INDC(NDS)-0833, 2021). A site's number counts its element's sites in the structure's order.", "Spin–orbit coupling is left out, which can move the gradients at and beside I. In our tests it moved some heavy elements' by next to nothing, and Bi's in Bi₂Se₃ by over half.", "The remaining notes are on the crystal's structure and ground state.", "r²SCAN+rVV10 puts Cu's and Ag's filled d levels too high, so such a compound's gap is typically 0.8 to 1.5 eV too narrow, and can close."], "structure": {"cell": {"a": 5.367, "b": 7.411, "c": 15.127}, "sites": [["Ag", "8c", 0.2398, 0.1542, 0.2109], ["I", "8c", 0.2243, 0.5969, 0.9189], ["O", "8c", 0.0134, 0.7099, 0.4137], ["O", "8c", 0.0164, 0.5777, 0.0878], ["O", "8c", 0.1718, 0.0968, 0.8037]], "relaxed_in": "r²SCAN+rVV10", "starting_structure": "a measured one from the Crystallography Open Database"}, "values": {"sites": {"Ag": {"Vzz_1e21_V_per_m2": 6.45, "asymmetry": 0.46}, "I": {"Vzz_1e21_V_per_m2": -53.9, "asymmetry": 0.04, "Vzz_axis": "at 60° to its shortest bond (to O)", "isotope": "127I", "quadrupole_coupling_size_MHz": 897, "highest_NQR_line_MHz": 269}, "O1": {"Vzz_1e21_V_per_m2": 13.9, "asymmetry": 0.2, "isotope": "17O", "quadrupole_coupling_size_MHz": 8.6, "highest_NQR_line_MHz": 2.56}, "O2": {"Vzz_1e21_V_per_m2": 14.5, "asymmetry": 0.2, "isotope": "17O", "quadrupole_coupling_size_MHz": 8.99, "highest_NQR_line_MHz": 2.67}, "O3": {"Vzz_1e21_V_per_m2": 14.3, "asymmetry": 0.25, "isotope": "17O", "quadrupole_coupling_size_MHz": 8.84, "highest_NQR_line_MHz": 2.62}}}, "ground_state": {"method": "r²SCAN+rVV10", "program": "dft", "energy_above_hull_meV_per_atom": 0, "magnetic_order": "none"}, "notes_on_the_results": {"notes": ["Among the atoms of I, Vzz lies along 4 different directions.", "By Löwdin's projections, I's p orbital along the axis of Vzz holds 1.18 electrons, and the two across it 0.85 each on average. These counts move charge from anions to cations, so they compare only between sites with like neighbours, and to about 0.03 electron. In our tests such counts followed large changes of a gradient, but not always those of about 10%.", "The remaining notes are on the crystal's structure and ground state.", "Its volume ends 6% smaller than in the measured structure from which it began. The calculation leaves out thermal and zero-point expansion.", "The crystal's relaxation began in space group Pca2_1 with 40 atoms in the primitive cell, and ended within 0.03 Å of the higher symmetry of space group Pbca."]}, "run_times": {"this_property": ["r²SCAN+rVV10 single point with electric field gradients (40 atoms, 64 k-points): 43 s on 16 vCPUs (AMD EPYC).", "r²SCAN+rVV10 single point (40 atoms, 64 k-points): 59 s on 16 vCPUs (AMD EPYC).", "Together these used 27 vCPU-minutes."]}}